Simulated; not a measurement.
{"formula": "Ru2MnGe", "space_group": "Fm-3m", "property": "phonon spectrum", "method": {"name": "harmonic phonons by finite displacements in r²SCAN", "program": "The DFT code for the forces and phonopy 4.13 for the interpolation, with our own scripts for the force constants and sums", "known_error": "In our tests on crystals that r²SCAN makes magnetic metals, the highest optical frequency at Γ, without any longitudinal shift, was typically 4% from the measured one and at worst 19% (12 crystals), but it gave a stable ferromagnet (hcp Co) a large imaginary mode in two programs."}, "notes": ["The force constants are from frozen waves at 4 distinct wavevectors, on a superlattice that is at least 8 Å across.", "Its magnetic state has less symmetry than its space group, as has any distortion that comes with it, which can split modes, and where it makes two kinds of one named point, the softer is listed.", "The electrons are smeared by 0.15 eV, which weakens any anomaly that comes from the Fermi surface.", "On a superlattice under 10 Å across the displacements may be off by 5% or more, since it has few of the long waves on which they rest.", "The sums over the modes are given whether or not the crystal survives to each temperature, and leave out anharmonicity, thermal expansion, the electrons' part and the spins' part.", "The k-points can move a metal's low modes far: in our tests a denser mesh raised one by half in one metal, and made a large imaginary one real in another.", "An instability that the Fermi surface causes between the calculated wavevectors could be missed, as could a weak one to a uniform strain.", "The Debye temperature is that of a Debye spectrum with the same mean frequency, and can lie far from the usual one, which rests on the sound waves.", "The dispersion's lines are in the reciprocal axes of the conventional cell, and run from Γ up to the wave that doubles the primitive cell. A point with * is interpolated, which is least sure for the lowest branches, and can make a real mode imaginary. On a superlattice under 10 Å across, a low mode with * can be off by half or more, as one was in our test of HfVGe. The moments make some equivalent directions unlike. Each line is only one of those, and its indices don't say which.", "The remaining notes are on the crystal's structure and ground state.", "r²SCAN can give a metal moments that are too large, or that the real one lacks, and can choose the wrong order."], "caution": "The crystal's structure or ground state is in some doubt; see the notes after the results.", "values": {"has_imaginary_modes": false, "highest_frequency_cm-1": 293, "optical_frequencies_at_gamma_cm-1": [192, 199, 199, 209, 219, 219, 261, 261, 268], "frequencies_at_zone_boundary_cm-1": {"X": [127, 128, 143, 149, 150, 173, 195, 206, 210, 277, 280, 293], "L": [136, 136, 136, 140, 170, 185, 212, 214, 229, 261, 263, 265]}, "dispersion_cm-1": {"(ζ, 0, 0)": {"ζ = 0": [0, 0, 0, 192, 199, 199, 209, 219, 219, 261, 261, 268], "ζ = 1/4*": [50, 51, 78, 182, 185, 192, 211, 219, 227, 261, 263, 268], "ζ = 1/2*": [95, 96, 141, 160, 161, 176, 199, 218, 229, 266, 270, 274], "ζ = 3/4*": [129, 130, 138, 139, 158, 178, 185, 211, 218, 274, 277, 287], "ζ = 1": [127, 128, 143, 149, 150, 173, 195, 206, 210, 277, 280, 293]}, "(ζ, ζ, 0)": {"ζ = 0": [0, 0, 0, 192, 199, 199, 209, 219, 219, 261, 261, 268], "ζ = 1/4*": [64, 64, 103, 173, 177, 194, 214, 215, 227, 261, 263, 269], "ζ = 1/2*": [108, 113, 150, 158, 177, 180, 204, 206, 221, 267, 267, 272], "ζ = 3/4*": [125, 137, 147, 150, 159, 178, 184, 205, 226, 271, 274, 285], "ζ = 1": [127, 128, 143, 149, 150, 173, 195, 206, 210, 277, 280, 293]}, "(ζ, ζ, ζ)": {"ζ = 0": [0, 0, 0, 192, 199, 199, 209, 219, 219, 261, 261, 268], "ζ = 1/8*": [44, 45, 70, 184, 188, 194, 210, 221, 224, 261, 263, 268], "ζ = 1/4*": [82, 83, 130, 169, 174, 180, 211, 223, 224, 262, 265, 268], "ζ = 3/8*": [113, 113, 156, 160, 165, 172, 212, 217, 227, 262, 265, 266], "ζ = 1/2": [136, 136, 136, 140, 170, 185, 212, 214, 229, 261, 263, 265]}}, "density_of_states": {"bin_width_cm-1": 20, "percent_of_modes": [0, 0, 0, 1, 2, 4, 11, 17, 11, 10, 11, 8, 0, 23, 2]}, "mean_frequency_cm-1": 193, "mean_frequency_by_element_cm-1": {"Ru": 171, "Mn": 242, "Ge": 190}, "debye_temperature_of_the_mean_frequency_K": 371, "widest_gap_cm-1": 25, "branch_groups": [{"branches": 9, "range_cm-1": [0, 235], "kinetic_energy_percent": {"Ru": 60, "Ge": 31}}, {"branches": 3, "range_cm-1": [260, 293], "kinetic_energy_percent": {"Mn": 71, "Ru": 21}}], "zero_point_energy_meV_per_atom": 36.0, "vibrational_free_energy_meV_per_atom": {"50 K": 36, "100 K": 34, "200 K": 19, "298 K": -6, "600 K": -125, "1000 K": -342}, "vibrational_entropy_J_per_K_mol_atoms": {"50 K": 1.4, "100 K": 7.5, "200 K": 19.9, "298 K": 28.8, "600 K": 45.5, "1000 K": 58.1}, "isochoric_heat_capacity_J_per_K_mol_atoms": {"50 K": 4.3, "100 K": 13.8, "200 K": 21.1, "298 K": 23.1, "600 K": 24.5, "1000 K": 24.8}, "isochoric_specific_heat_at_298_K_J_per_g_K": 0.28, "mean_on_site_force_constant_N_per_m": {"Ru": 188, "Mn": 198, "Ge": 163}, "rms_displacement_along_one_axis_at_298_K_Å": {"Ru": 0.058, "Mn": 0.058, "Ge": 0.062}, "rms_displacement_along_one_axis_at_0_K_Å": {"Ru": 0.033, "Mn": 0.037, "Ge": 0.036}}, "structure": {"cell": {"a": 5.971}, "sites": [["Ru", "8c", 0.25, 0.25, 0.25], ["Mn", "4a", 0, 0, 0], ["Ge", "4b", 0.5, 0.5, 0.5]], "relaxed_in": "r²SCAN", "starting_structure": "a calculated one from the Materials Cloud three-dimensional crystals database, as copied in the data set Massive Atomic Diversity"}, "ground_state": {"method": "r²SCAN", "program": "dft", "energy_above_hull_meV_per_atom": 0, "magnetic_order": "antiferromagnetic"}, "notes_on_the_results": {"notes": ["The zone's boundary is listed only where a wave doubles the cell. The softest mode there has 54% of its kinetic energy on Ru, 36% on Ge and 10% on Mn, and moves the atoms mostly across the wavevector. Ge moves furthest.", "The forces are those of its calculated antiferromagnetic order at 0 K.", "The remaining notes are on the crystal's structure and ground state.", "In its magnetic order, a distortion shifts atoms by up to 0.01 Å, which is averaged out in the structure that is given."]}, "run_times": {"this_property": ["r²SCAN single point, 19 runs (spin-polarised): from 13 s (8 atoms, 1,372 k-points) to 2.3 min (16 atoms, 686 k-points) on 16 vCPUs (AMD EPYC), summing to 28 min.", "phonopy, phonon spectrum and thermal properties from given force constants (4 atoms): 2 s on 4 vCPUs (AMD EPYC).", "phonopy, phonon density of states from given force constants (4 atoms): 2 s on 4 vCPUs (AMD EPYC).", "phonopy, phonon dispersion from given force constants (4 atoms): 2 s on 4 vCPUs (AMD EPYC).", "Together these used 7.5 vCPU-hours."]}}